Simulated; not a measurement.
{"formula": "C12H12CdN12", "space_group": "P-1", "property": "surface energy and band edges", "of": {"face": "(1 1 0)", "termination": "H, with H at 0.27 Å and N at 0.39 Å beneath it as cut"}, "method": {"name": "r²SCAN+rVV10 on a slab, with HSE06 for the band edges that are marked so", "program": "dft", "known_error": "In our tests on ten faces, ionisation energies were on average 0.4 eV off in HSE06 and 0.8 in r²SCAN, and up to 1.1 and 1.7 too low (MgO), and seven faces' affinities 0.3 and 0.4 eV off on average, and up to 0.9 and 1.2; the surface energy is untested."}, "notes": ["The band edges are the crystal's own, and leave out the face's states in the gap.", "Layers, chains or molecules can stay where the learned potential left them, with forces under the limit, so the outer atoms' moves are unsure.", "The cut breaks 1.8 Cd–N (2.39 Å) bonds per nm², for the two new faces together.", "The slab is bare and stoichiometric. A learned potential (PET-OMat) chose its cut and starting positions, from which r²SCAN+rVV10 relaxed it, with its middle held. A reconstruction may have been missed.", "The remaining notes are on the crystal's structure and ground state.", "The gap in r²SCAN+rVV10 is typically 20 to 30% too narrow, by our tests."], "values": {"surface_energy_J_per_m2": 0.15, "ionisation_energy_eV": 6.54, "electron_affinity_eV": 1.86, "ionisation_energy_hse06_eV": 7.08, "electron_affinity_hse06_eV": 1.37, "gap_at_face_eV": 4.29, "filled_surface_states_above_valence_top_eV": 0.38, "tensile_surface_stress_averaged_over_directions_N_per_m": 0.2, "outer_atoms_move_out_from_slab_middle_A": {"H": 0.13}}, "structure": {"cell": {"a": 6.346, "b": 7.591, "c": 9.673, "alpha": 104.85, "beta": 96.82, "gamma": 112.52}, "sites": [["Cd", "1a", 0, 0, 0], ["C", "2i", 0.0894, 0.9549, 0.6599], ["C", "2i", 0.2603, 0.7325, 0.141], ["C", "2i", 0.2631, 0.8249, 0.7725], ["C", "2i", 0.3451, 0.4634, 0.1319], ["C", "2i", 0.4006, 0.5253, 0.5219], ["C", "2i", 0.4911, 0.7524, 0.5893], ["N", "2i", 0.1165, 0.9112, 0.7866], ["N", "2i", 0.1872, 0.836, 0.1018], ["N", "2i", 0.2082, 0.8986, 0.5689], ["N", "2i", 0.3521, 0.3076, 0.0841], ["N", "2i", 0.3186, 0.8164, 0.643], ["N", "2i", 0.3483, 0.6341, 0.2], ["H", "2i", 0.0172, 0.9699, 0.3645], ["H", "2i", 0.2549, 0.4684, 0.4252], ["H", "2i", 0.3357, 0.7742, 0.8527], ["H", "2i", 0.3327, 0.4517, 0.6012], ["H", "2i", 0.3612, 0.1899, 0.3159], ["H", "2i", 0.4522, 0.172, 0.4903]], "relaxed_in": "r²SCAN+rVV10", "starting_structure": "a measured one from the Crystallography Open Database", "slab": {"atoms": 185, "thickness_A": 18.1, "surface_cell": {"a": 9.67, "b": 11.61, "gamma": 84.1}}}, "ground_state": {"method": "r²SCAN+rVV10", "program": "dft", "energy_above_hull_meV_per_atom": 231, "magnetic_order": "none"}, "notes_on_the_results": {"notes": ["The remaining notes are on the crystal's structure and ground state.", "Its volume ends 6% smaller than in the measured structure from which it began. The calculation leaves out thermal and zero-point expansion."]}, "run_times": {"this_property": ["The learned potential PET-OMat, first guess at the structure, which DFT may not use (37 atoms): 19 s on 4 vCPUs (AMD EPYC).", "The learned potential PET-OMat, screening and relaxations of candidate slabs, 4 runs: from 2.1 min (at most 128 atoms, 1 face) to 13 min (at most 128 atoms, 13 faces) on 16 vCPUs (Intel Xeon), summing to 27 min.", "r²SCAN+rVV10 relaxation in a fixed cell, 6 runs (cell with vacuum): from 40 s (74 atoms, 9 k-points, 11 steps) to 4.8 min (111 atoms, 9 k-points, 19 steps) on 16 vCPUs, summing to 16 min.", "r²SCAN+rVV10 single point, 13 runs: from 12 s (37 atoms, 36 k-points) to 1.7 min (111 atoms, 12 k-points, cell with vacuum) on 16 vCPUs (Intel Xeon), summing to 8.6 min.", "r²SCAN+rVV10 single point with band energies, 5 runs: from 7 s (37 atoms, 24 k-points, bands at 1 k-point) to 3.2 min (185 atoms, 6 k-points, bands at 17 k-points, cell with vacuum) on 16 vCPUs (Intel Xeon), summing to 7.8 min.", "HSE06 single point with band energies (37 atoms, 18 k-points, bands at 3 k-points): 38 s on 16 vCPUs (AMD EPYC).", "HSE06 single point, 3 runs (cell with vacuum): from 38 s (74 atoms, 4 k-points) to 2.6 min (111 atoms, 4 k-points) on 16 vCPUs (Intel Xeon), summing to 4.2 min.", "Together these used 17 vCPU-hours.", "These runs were for 3 cuts of its faces together."]}}